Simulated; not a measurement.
{"formula": "Na3SiSe4", "space_group": "P2_1/c", "property": "point defect", "of": {"defect": "Cl on Se's site", "site": ["Se", "4e", 0.3362, 0.2341, 0.4431]}, "method": {"name": "r²SCAN+rVV10 supercell at one k-point, searched from several starting structures in PBEsol, corrected for its size, and set against HSE06's band edges", "program": "VASP 6.6.1, with our DFT code for the band edges and the permittivity, and pydefect 0.10.1 for the correction"}, "notes": ["Cl₂ is taken as no richer than at 1000 K and 1 bar, and all else is at 0 K.", "The remaining notes are on the crystal's structure and ground state.", "The gap in r²SCAN+rVV10 is typically 20 to 30% too narrow, by our tests."], "caution": "Some of these results are doubtful; see the notes after them.", "values": {"host_band_gap_eV": 2.73, "stable_charges": [1], "further_charges_may_be_stable": true, "transition_levels": [], "formation_energy_with_fermi_level_at_valence_band_top_eV": {"+1": 0.13}, "formation_energy_with_fermi_level_in_mid_gap_eV": null, "growth_for_these_energies": {"favours_the_defect": "most", "chemical_potentials_from_elements_at_0_K_eV": {"Cl": -2.2, "Se": 0.0}, "in_equilibrium_with": ["elemental Se", "solid Na₄SiSe₄ (structure by analogy)", "solid Na₂SiSe₃ (structure by analogy)", "solid NaCl from the Materials Project"]}}, "structure": {"cell": {"a": 7.256, "b": 16.859, "c": 13.624, "beta": 98.96}, "sites": [["Na", "4e", 0.0137, 0.202, 0.2848], ["Na", "4e", 0.0537, 0.5505, 0.7185], ["Na", "4e", 0.2468, 0.0659, 0.5004], ["Na", "4e", 0.2972, 0.6703, 0.9913], ["Na", "4e", 0.4278, 0.6118, 0.4788], ["Na", "4e", 0.4272, 0.1727, 0.7675], ["Si", "4e", 0.1128, 0.2243, 0.0277], ["Si", "4e", 0.3923, 0.5265, 0.231], ["Se", "4e", 0.058, 0.1812, 0.6365], ["Se", "4e", 0.1403, 0.6808, 0.5753], ["Se", "4e", 0.139, 0.5662, 0.1266], ["Se", "4e", 0.1975, 0.1077, 0.1177], ["Se", "4e", 0.3233, 0.0323, 0.8674], ["Se", "4e", 0.3362, 0.2341, 0.4431], ["Se", "4e", 0.4072, 0.5431, 0.8469], ["Se", "4e", 0.4791, 0.1512, 0.2202]], "relaxed_in": "r²SCAN+rVV10", "starting_structure": "a calculated one from the Materials Project"}, "ground_state": {"method": "r²SCAN+rVV10", "program": "our DFT code", "energy_above_hull_meV_per_atom": 1, "magnetic_order": "none"}, "notes_on_the_results": {"notes": ["Charges from +1 to −1 were calculated, in a supercell of 128 atoms whose images lie 14.4 Å apart. There, at one mean-value k-point, away from Γ, VASP relaxed 13 defect structures with PBEsol, and then, with r²SCAN+rVV10, the best at each charge that the defect held. A relaxation stops, often at its first step in the second functional, once it is predicted to gain under 4 meV more in the first or 8 meV in the second, and that gain is counted. One that runs out of steps may have up to 50 meV left. The size correction (after Kumagai and Oba) uses a static permittivity of 8.1 to 8.5 by axis. Of three sites it is on the one that is lowest at a charge of +1, by 0.02 and 0.63 eV in PBEsol. Its other charges were started only there, and on another site its levels may differ. Of the eight sites that Se has, only three were calculated.", "Aligned by the mean electrostatic potential, HSE06's valence-band top lies 0.35 eV below r²SCAN+rVV10's, and its conduction-band bottom 0.35 eV above r²SCAN+rVV10's, whose gap is 2.04 eV with the supercell's settings. Unless it is said below, a deep level stays put while those edges move, so its depth changes by that edge's shift.", "At a charge of +1, it has 1 Si at 2.19 Å, where Se had 1 Si at 2.24 Å. At a charge of −1, it has 1 Si at 2.28 Å, where Se had 1 Si at 2.24 Å, and lies 0.3 Å off the site, and one Na atom has moved 1.3 Å off its site.", "The following capture's numbers are only for information, and aren't settled, since the energy of one of its two charges isn't. At a charge of +1 the defect can capture an electron from the conduction-band bottom, which frees 1.40 eV. The atoms then move, by 7.0 amu^½ Å in mass-weighted distance, and give 1.02 eV to phonons, so the emission peaks at 0.38 eV. Of that relaxation, 0.11 eV is the correction for the cell's size, mostly for the ions' polarisation beyond it. The motion and its forces are only those within the cell. By the forces that set off that motion, the phonons' mean energy is 14 meV, and so the Huang–Rhys factor is 74. That makes the band 0.28 eV wide at half its height in the cold, and 0.55 eV at 300 K. The two states' parabolas cross 0.03 eV up, which is the classical barrier to capture without light. Any error in HSE06's gap passes into these energies. This capture is at the level (+1/0), 1.34 eV above the valence-band top and 1.40 eV below the conduction-band bottom. That isn't among the levels above, since the state at a charge of 0 misses being stable by 0.08 eV where it comes nearest. In that state, with one unpaired electron and 84% of the atoms' spin on two Se, it has 1 Si at 2.24 Å, where Se had 1 Si at 2.24 Å.", "At a charge of −1, but for the move of the conduction-band bottom to HSE06's, electrons are bound hardly more deeply than in the perfect crystal, if at all, and may lie on the host. So that charge isn't counted. Whether a charge more negative than +1 is stable isn't known, since that turns on an energy that this method can't give.", "These numbers aren't settled, and are only for information. With the Fermi level at the valence-band top, the formation energy came out at 1.47 eV at a charge of 0 and 2.64 eV at −1. Counted from the valence-band top, the runs put the level (+1/−1) at 1.25 eV. In mid-gap the formation energy came out at 1.27 eV.", "Only the nearest neighbours are listed, so longer bonds may be left out. HSE06 often makes so wide a gap too narrow, by a few tenths of an eV or, in the widest, by over 2 eV, so levels may lie further from one edge or both than is given, and one just inside the true gap may be missed. The edges' error also passes into the formation energies of charged states, and of those with a shallow or localised carrier."], "on_the_method": {"known_error": "Twenty donors' levels were 0.15 eV from measured ones on average, but the seven deeper than 0.1 eV were 0.4 off and the worst 1.4; formation energies were 0.5 eV off for Schottky and Frenkel pairs, nearly all in halides, and a like calculation of neutral oxygen vacancies was 0.8 eV off."}}, "run_times": {"this_property": ["Our DFT code, r²SCAN single point, 2 runs (64 atoms): 12 s (8 k-points) and 80 s (36 k-points) on 16 vCPUs.", "Our DFT code, r²SCAN single point with band energies, 3 runs (64 atoms): from 56 s (16 k-points, bands at 4 k-points) to 1.8 min (8 k-points, bands at 34 k-points) on 16 vCPUs (Intel Xeon), summing to 4.2 min.", "Our DFT code, HSE06 single point with band energies (64 atoms, 3 k-points, bands at 2 k-points): 11 min on 32 vCPUs (Intel Xeon).", "Our DFT code, r²SCAN DFPT Γ-point phonons, permittivity and Born charges with their ground state (64 atoms, 12 k-points, further k-points of its own for the field's response): 11 min on 16 vCPUs (AMD EPYC).", "pydefect, finite-size charge corrections, 13 runs: 2 to 4 s each on 4 vCPUs, summing to 31 s.", "Its runs, timed or not, include those on the perfect crystal, and any on an element, but not those behind its hull of competing phases."]}}